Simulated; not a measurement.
{"title": "The residual resistivity of amorphous Rh2Si", "composition, at.%": {"Rh": 66.7, "Si": 33.3}, "the perfect crystal": "Rh2Si (space group Pnma), Pnma (62)", "series": ["The residual resistivity of amorphous Rh–Si", "The residual resistivity of Rh2Si (space group Pnma) as it loses its order", "The residual resistivity of amorphous silicides"], "method": "The Kubo–Greenwood formula, summed by our own script on the levels and velocities of plane-wave PAW DFT in VASP 6.6.1, in r²SCAN, PBEsol and LDA, all on structures that PBEsol relaxed at 400 eV on 2×2×2 k-points. Each method has one self-consistent run on each cell, on 8 other inequivalent k-points, at 400 eV, with a Gaussian smearing of 0.1 eV and the PBE PAW datasets Si and Rh. The runs have no spin, and no moments were tried. A periodic cell conducts perfectly by itself, so each one's conductivity, as a mean over directions, was summed with an added scattering rate η of 0.1 to 0.5 eV (a Lorentzian's half width), and fitted to 1/(ρ + aη) + cη. The result is the cells' mean ρ, and the extrapolation is our own. The atoms are at rest, so it leaves out phonons, as well as grain boundaries, surfaces, spin–orbit coupling and localisation beyond the cell.", "structures found by": "Three glasses of 141 atoms in a cube were quenched on the learned potential PET-MAD-XS, which has no spin, with every mass set to 40 u. Each random packing was held at 3200 K for 4 ps, cooled to 960 K at a fixed volume, in 20 ps, and then further at zero pressure. The learned potential PET-MAD relaxed its atoms, and PBEsol then relaxed those and its volume. That is a far faster quench than any real one, and a deposited film may be less dense, differently ordered, partly crystalline or of several phases.", "our tests": "We haven't tested the size of the glass's cell, or the speed of its quench.", "lab check": "This method missed its lab check on glasses. r²SCAN (or PBEsol, for one with moments) was off by a factor of 1.5 on average, where our limit for passing is 1.35, against the measured resistivities of 14 amorphous alloys of transition metals with Si, Al or N. It was too low for 12 of them, and sevenfold too low for the richest in Si. It also put two of Ti with Si in the wrong order, among three pairs that differ only in composition. All were of two elements, only one had N, and none had Cu, Ru, Rh, Ir, B, C, O or two transition metals.", "results": {"r²SCAN": {"the residual resistivity, in µΩ·cm": 144, "the same from each cell alone, µΩ·cm": [139, 145, 149], "the same from η of 0.2 to 0.6 eV, µΩ·cm": 144, "states at the Fermi level, per eV and atom": 0.69, "the perfect crystal's states there": 0.73, "energy over the perfect crystal, eV per atom": 0.174}, "PBEsol": {"the residual resistivity, in µΩ·cm": 142, "the same from each cell alone, µΩ·cm": [137, 143, 147], "the same from η of 0.2 to 0.6 eV, µΩ·cm": 142, "states at the Fermi level, per eV and atom": 0.74, "the perfect crystal's states there": 0.78, "energy over the perfect crystal, eV per atom": 0.191}, "LDA": {"the residual resistivity, in µΩ·cm": 142, "the same from each cell alone, µΩ·cm": [137, 142, 147], "the same from η of 0.2 to 0.6 eV, µΩ·cm": 141, "states at the Fermi level, per eV and atom": 0.74, "the perfect crystal's states there": 0.79, "energy over the perfect crystal, eV per atom": 0.194}}, "the methods' range, as % of their mean": 1, "each element's rough share of the states at the Fermi level within the atoms' spheres, in r²SCAN, %": {"Rh": 97, "Si": 3}, "the relaxed cells, in PBEsol": {"density, g/cm³": 9.58, "the perfect crystal's density, g/cm³": 9.98, "swelling over the perfect crystal with as many atoms, % by volume (unsure by 0.5 points or more)": 4.1, "shortest and typical distance from an atom of the first element to the nearest of the second, Å": {"Si–Si": [2.53, 2.95], "Si–Rh": [2.23, 2.33], "Rh–Rh": [2.5, 2.68]}}, "the first cell": {"vectors, Å": [[12.397, 0.0, 0.0], [0.0, 12.397, 0.0], [0.0, 0.0, 12.397]], "atoms, Å": [["Si", 2.15, 6.9, 1.57], ["Si", 9.89, 5.45, 6.39], ["Si", 11.46, 6.72, 9.83], ["Si", 6.64, 6.47, 4.34], ["Si", 10.47, 0.73, 10.24], ["Si", 5.72, 0.13, 1.94], ["Si", 11.29, 8.11, 0.47], ["Si", 2.02, 9.98, 5.25], ["Si", 1.04, 2.53, 6.03], ["Si", 9.93, 1.63, 6.62], ["Si", 11.91, 2.91, 0.14], ["Si", 10.64, 9.24, 3.73], ["Si", 8.69, 2.75, 1.94], ["Si", 5.45, 9.54, 11.34], ["Si", 8.34, 9.65, 1.75], ["Si", 5.76, 8.46, 7.32], ["Si", 10.41, 0.43, 1.75], ["Si", 8.2, 11.7, 4.68], ["Si", 9.63, 8.65, 6.35], ["Si", 0.57, 7.33, 5.52], ["Si", 5.98, 1.97, 10.65], ["Si", 2.42, 10.03, 8.92], ["Si", 12.0, 10.55, 11.78], ["Si", 2.29, 11.53, 2.79], ["Si", 11.15, 5.76, 2.87], ["Si", 8.62, 7.81, 9.89], ["Si", 11.96, 11.75, 5.65], ["Si", 4.96, 6.77, 11.07], ["Si", 1.46, 1.03, 8.42], ["Si", 3.11, 4.41, 9.79], ["Si", 7.99, 6.14, 0.72], ["Si", 4.5, 2.06, 4.74], ["Si", 7.02, 5.27, 7.66], ["Si", 2.26, 7.84, 11.02], ["Si", 11.96, 10.4, 8.42], ["Si", 5.21, 3.91, 1.57], ["Si", 3.12, 0.02, 11.69], ["Si", 8.67, 3.83, 10.65], ["Si", 3.09, 6.45, 7.53], ["Si", 1.17, 2.69, 2.78], ["Si", 3.43, 5.5, 4.83], ["Si", 7.34, 3.27, 4.65], ["Si", 7.79, 11.54, 8.22], ["Si", 3.12, 3.47, 12.36], ["Si", 4.65, 12.12, 6.47], ["Si", 11.89, 4.26, 8.9], ["Si", 4.7, 9.1, 2.66], ["Rh", 12.31, 4.11, 4.25], ["Rh", 1.72, 0.3, 4.85], ["Rh", 11.54, 0.46, 7.86], ["Rh", 6.45, 10.51, 3.16], ["Rh", 10.54, 8.53, 8.56], ["Rh", 4.06, 8.26, 0.49], ["Rh", 6.52, 2.28, 2.55], ["Rh", 0.36, 10.46, 3.7], ["Rh", 6.82, 10.85, 0.45], ["Rh", 6.29, 8.05, 9.69], ["Rh", 3.5, 12.18, 8.84], ["Rh", 4.59, 1.69, 0.27], ["Rh", 1.4, 5.18, 6.26], ["Rh", 10.91, 4.45, 10.96], ["Rh", 5.66, 6.03, 0.79], ["Rh", 1.57, 3.38, 8.25], ["Rh", 6.05, 0.41, 4.43], ["Rh", 3.79, 9.89, 6.86], ["Rh", 9.89, 4.74, 1.18], ["Rh", 1.22, 8.92, 0.46], ["Rh", 1.49, 11.48, 0.6], ["Rh", 11.81, 0.49, 12.25], ["Rh", 2.58, 1.86, 10.44], ["Rh", 8.26, 12.23, 2.25], ["Rh", 10.64, 10.24, 1.48], ["Rh", 0.28, 6.5, 11.87], ["Rh", 2.98, 5.85, 12.02], ["Rh", 11.75, 6.28, 7.5], ["Rh", 10.72, 7.08, 4.84], ["Rh", 5.05, 5.58, 8.96], ["Rh", 4.01, 11.0, 4.29], ["Rh", 7.99, 9.17, 7.92], ["Rh", 8.04, 6.88, 6.2], ["Rh", 4.23, 6.78, 2.99], ["Rh", 7.1, 3.36, 9.02], ["Rh", 5.95, 0.7, 8.4], ["Rh", 8.06, 0.79, 10.04], ["Rh", 1.67, 1.78, 0.65], ["Rh", 9.54, 7.5, 2.05], ["Rh", 9.01, 1.69, 4.13], ["Rh", 12.35, 2.06, 10.03], ["Rh", 0.29, 8.87, 10.22], ["Rh", 5.57, 8.57, 4.86], ["Rh", 4.47, 2.78, 8.86], ["Rh", 9.64, 2.2, 12.15], ["Rh", 2.93, 7.72, 5.44], ["Rh", 8.48, 3.59, 6.66], ["Rh", 5.35, 12.04, 10.9], ["Rh", 1.37, 11.28, 7.19], ["Rh", 7.66, 10.34, 10.44], ["Rh", 8.41, 9.2, 4.37], ["Rh", 2.99, 4.4, 2.09], ["Rh", 5.33, 6.35, 6.35], ["Rh", 5.6, 10.46, 8.77], ["Rh", 3.79, 4.24, 6.82], ["Rh", 1.36, 8.33, 7.67], ["Rh", 10.99, 2.66, 2.44], ["Rh", 11.59, 1.54, 4.92], ["Rh", 5.26, 4.28, 4.04], ["Rh", 7.34, 3.77, 0.26], ["Rh", 10.04, 9.34, 11.26], ["Rh", 1.45, 6.11, 3.65], ["Rh", 0.33, 4.7, 1.48], ["Rh", 3.57, 1.13, 2.77], ["Rh", 1.19, 4.05, 11.2], ["Rh", 9.85, 11.14, 9.3], ["Rh", 9.63, 11.06, 6.51], ["Rh", 6.53, 10.7, 6.14], ["Rh", 11.37, 3.58, 6.74], ["Rh", 2.41, 8.99, 2.93], ["Rh", 9.84, 6.7, 11.65], ["Rh", 5.07, 4.11, 11.21], ["Rh", 9.63, 4.39, 4.26], ["Rh", 0.96, 11.69, 10.06], ["Rh", 12.25, 7.97, 2.6], ["Rh", 7.54, 5.05, 2.76], ["Rh", 2.62, 3.29, 4.52], ["Rh", 7.54, 8.28, 12.23], ["Rh", 7.2, 1.03, 0.14], ["Rh", 1.55, 6.13, 9.35], ["Rh", 5.89, 2.62, 6.53], ["Rh", 0.24, 0.51, 2.55], ["Rh", 3.23, 1.59, 6.78], ["Rh", 6.77, 7.86, 2.46], ["Rh", 7.8, 0.83, 6.52], ["Rh", 10.39, 11.61, 3.86], ["Rh", 9.3, 11.8, 12.05], ["Rh", 7.3, 5.79, 10.78], ["Rh", 4.1, 11.0, 1.29], ["Rh", 3.71, 8.06, 9.12], ["Rh", 11.86, 9.39, 6.12], ["Rh", 9.26, 5.68, 8.8], ["Rh", 9.9, 2.64, 8.92], ["Rh", 3.16, 10.12, 11.1]]}, "run_times": ["melting and quenching, on the learned potential PET-MAD-XS, 3 runs (141 atoms): 741 to 801 s each on 4 vCPUs (Intel Xeon).", "relaxations with the learned potential PET-MAD, and not DFT, 4 runs (141 to 192 atoms): 32 to 57 s each on 4 vCPUs (AMD EPYC, Intel Xeon).", "PBEsol relaxation, in VASP, 6 runs (141 to 192 atoms): 664 to 2,983 s each on 32 vCPUs (AMD EPYC, Intel Xeon).", "r²SCAN single point with optical matrix elements, in VASP, 6 runs (141 to 192 atoms): 988 to 2,893 s each on 32 vCPUs (AMD EPYC, Intel Xeon).", "PBEsol single point with optical matrix elements, in VASP, 6 runs (141 to 192 atoms): 846 to 1,602 s each on 32 vCPUs (AMD EPYC, Intel Xeon).", "LDA single point with optical matrix elements, in VASP, 6 runs (141 to 192 atoms): 898 to 1,989 s each on 32 vCPUs (AMD EPYC)."]}